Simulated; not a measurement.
{"formula": "Co2MnSi", "space_group": "Fm-3m", "property": "dilute substitutional solute", "of": {"solute": "Sr"}, "method": {"name": "r²SCAN supercell, relaxed in a fixed cell and corrected for its strain", "program": "dft", "known_error": "In pure non-magnetic metals, plain r²SCAN missed 22 measured heats of solution by 0.13 eV on average and up to 0.5, 32 changes of volume by 0.6 Å³ and up to 3.8, with transition metals' the worst, and 18 bindings with a vacancy by 0.07 eV and up to 0.2, and all three heats at saturation were 0.3 to 0.7 eV too high; no compound was checked; no magnet was checked in this functional."}, "notes": ["One atom of Sr took the place of one of Mn or Si or Co in a ferromagnetic supercell of 64 atoms that repeats every 9.7 Å, and the atoms were relaxed in the fixed cell. Each of three unlike sites was calculated.", "No site between the atoms was calculated. Each relaxation kept its starting symmetry, so a lower form with less would have been missed. Zero-point motion and the entropy of vibrations are left out.", "The remaining notes are on the crystal's structure and ground state.", "r²SCAN can give a metal moments that are too large, or that the real one lacks, and can choose the wrong order."], "structure": {"cell": {"a": 5.584}, "sites": [["Co", "8c", 0.25, 0.25, 0.25], ["Mn", "4a", 0, 0, 0], ["Si", "4b", 0.5, 0.5, 0.5]], "relaxed_in": "r²SCAN", "starting_structure": "a calculated one from the Materials Project"}, "values": {"replaces": "Mn", "heat_of_solution_from_its_element_eV": 4.59, "chemical_potential_of_the_replaced_atom_for_that_heat_from_its_element_eV": -1.0, "heat_of_solution_at_saturation_eV": 4.9, "change_of_volume_Å3_per_solute_atom": 14.1, "solute_moment_μB": -0.1}, "ground_state": {"method": "r²SCAN", "program": "dft", "energy_above_hull_meV_per_atom": 0, "magnetic_order": "ferromagnetic"}, "notes_on_the_results": {"notes": ["Its heat of solution on Mn is 4.59 eV, counted from fcc Sr (space group Fm-3m, ferromagnetic in r²SCAN, unlike the real metal; the moments lower it by about 8 meV per atom). That is for the growth of the host that favours the solute most, with a chemical potential, counted from the element at 0 K, of −1.00 eV for Mn, in equilibrium with elemental Co and solid CoSi from the Materials Project. It would be 6.35 eV on Si and 6.89 eV on Co, in the growth that favours each. So those differences aren't site preferences. In a growth in which the host is poorest in Mn, the Sr prefers the site of Mn to that of Si by 2.31 eV. In a growth in which the host is poorest in Si, the Sr prefers the site of Mn to that of Si by 1.21 eV. In a growth in which the host is poorest in Co, the Sr prefers the site of Mn to that of Co by 1.73 eV. At saturation the heat on Mn is 4.90 eV, with chemical potentials, counted from the elements at 0 K, of −0.12 eV for Sr and −0.82 eV for Mn, in equilibrium with elemental Co and solid SrCoSi (structure by analogy). That heat depends on how stable solid SrCoSi really is, for which only a predicted structure was used. The higher that is, the less dissolves.", "Relaxing moves the nearest atoms: 8 Co by 0.13 Å outwards on average; 6 Si by 0.10 Å outwards on average. By the cell's stress and the host's bulk modulus, each atom of Sr would swell the crystal by 14.1 Å³, or 130% of a mean atom's volume. For the fixed cell's strain, 0.14 eV has been taken off its energy there. For so large a misfit, larger cells changed the heats by up to 0.2 eV in our tests. The Sr has a moment of 0.11 μB, against the host's. It changes the crystal's net moment by −5.00 μB."]}, "run_times": {"this_property": ["Choice of a supercell: 2 s on 16 vCPUs (Intel Xeon).", "r²SCAN single point, 3 runs (4 atoms, 3,456 k-points, spin-polarised): 6 to 8 s each on 4 vCPUs (AMD EPYC), summing to 21 s.", "r²SCAN single point, 3 runs (64 atoms, 6×6×6 k-mesh, spin-polarised): 84 s to 2.5 min each on 16 vCPUs (AMD EPYC), summing to 5.5 min.", "r²SCAN relaxation in a fixed cell, 6 runs (64 atoms, 3×3×3 k-mesh, spin-polarised): from 36 s (4 steps) to 74 s (5 steps) on 16 vCPUs (AMD EPYC), summing to 4.9 min.", "Together these used 2.8 vCPU-hours.", "Its runs, timed or not, include those on the perfect crystal, but not any shared ones behind its elements' energies and its competing phases."]}}